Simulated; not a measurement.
{"formula": "Sc2Cu4Ga3Al", "space_group": "P-4m2", "property": "plasma frequency and Fermi velocity", "method": {"name": "r²SCAN", "program": "The DFT code and BoltzTraP2 26.3.1", "known_error": "In our tests on 28 metals, its plasma frequencies missed the measured ones by 13% in the median and were mostly too high, most of all in the magnets Fe and FeSn, at 1.7 and 2.6 times the measured."}, "notes": ["BoltzTraP2 interpolated the bands from 845 irreducible k-points. The sums over the Fermi surface are at 300 K, without spin–orbit coupling. The plasma frequency is Drude's, unscreened. All electrons are taken to have one mean free path λ, which isn't calculated. Correlations that make electrons heavier are left out."], "values": {"plasma_frequency_eV": 5.82, "rms_fermi_velocity_1e5_m_per_s": 6.49, "resistivity_times_mean_free_path_1e-16_ohm_m2": 9.85, "lowest_plasma_frequency_eV": 5.4, "highest_plasma_frequency_eV": 6.02, "resistivity_times_mean_free_path_along_best_axis_1e-16_ohm_m2": 8.98, "resistivity_times_mean_free_path_along_worst_axis_1e-16_ohm_m2": 12.2}, "structure": {"cell": {"a": 3.875, "c": 10.43}, "sites": [["Sc", "2g", 0, 0.5, 0.2504], ["Cu", "1a", 0, 0, 0], ["Cu", "1b", 0.5, 0.5, 0], ["Cu", "2g", 0, 0.5, 0.6411], ["Ga", "1c", 0.5, 0.5, 0.5], ["Ga", "2g", 0, 0.5, 0.8622], ["Al", "1d", 0, 0, 0.5]], "relaxed_in": "r²SCAN", "starting_structure": "a calculated one from the Alexandria database"}, "ground_state": {"method": "r²SCAN", "program": "dft", "energy_above_hull_meV_per_atom": 80, "magnetic_order": "none"}, "notes_on_the_results": {"notes": ["The plasma frequency is 6.02 eV in the ab plane and 5.40 along c, with a root mean square of 5.82. On their own k-mesh, these sums have 0.48 states per eV and atom at the Fermi level.", "The resistivity times λ is 8.98 × 10⁻¹⁶ Ω m² in the ab plane and 12.2 along c, with a harmonic mean of 9.85."]}, "run_times": {"this_property": ["r²SCAN single point with band energies (10 atoms, 294 k-points, bands at 56 k-points): 22 s on 4 vCPUs (AMD EPYC).", "r²SCAN single point with band energies, 6 runs (10 atoms, 294 k-points): from 10 s (bands at 140 k-points) to 28 s (bands at 320 k-points) on 16 vCPUs (AMD EPYC), summing to 2.1 min.", "BoltzTraP2, band interpolation and Boltzmann transport, 4 runs (10 atoms, 7 bands): from 6 s (56 irreducible k-points) to 14 s (845 irreducible k-points) on 4 vCPUs (AMD EPYC), summing to 34 s.", "Together these used 37 vCPU-minutes."]}}